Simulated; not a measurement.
{"formula": "Cs3Na2NpCl9", "space_group": "P-3m1", "property": "relaxed structure and formation energy", "method": {"name": "r²SCAN+rVV10", "program": "dft", "known_error": "On compounds of Pa to Cm in our tests, with or without rVV10, it missed over 50 measured formation enthalpies by 0.07 to 0.08 eV per atom and 147 volumes by 2.2% on average."}, "notes": ["A learned potential took the relaxation's first steps, and DFT finished it. No distortion of lower symmetry was looked for, except any that an order of spins or orbitals brings, so the crystal may be unstable against one.", "The values with spin–orbit coupling rest on a further run, with no atom moved and the spins started along c. All the others leave it out. With Pa to Cm we haven't tested the coupling's effect on the formation energy against measurement, and it can differ much between functionals and between programs.", "The hull is built from a list of measured and predicted phases of these elements, in the same method. Most of those were relaxed by a learned potential and then loosely by DFT, which in a few left the potential's cell as it was.", "In our tests the cohesive energies of Th to Cm missed by up to 1 eV per atom.", "A label such as Cs1 counts that element's sites, in the structure's order.", "The formation energy is relative to bcc Cs, bcc Na, α-Np and Cl₂ molecules.", "Our list of phases has no other structure of this formula, so none was compared.", "A partly filled 5f shell has several states in r²SCAN, and a calculation can end in one that is up to 0.1 eV per atom above the lowest, with another gap and another ranking of the magnetic orders.", "The moments on neptunium are the spins alone, without the orbital moment, which opposes the spin and is usually as large or larger. The real moments on neptunium, and their order, may be quite different, or they may vanish.", "Neptunium has no stable isotope, so this crystal is radioactive.", "r²SCAN+rVV10 can choose the wrong magnetic order, or give one to a crystal that really has none."], "caution": "Some of these results are doubtful; see the notes after them.", "values": {"formation_energy_eV_per_atom": -2.289, "energy_above_hull_meV_per_atom": 34, "cohesive_energy_eV_per_atom": 3.71, "band_gap_eV": 1.41, "gap_is_direct": false, "least_direct_gap_eV": 1.46, "density_g_per_cm3": 3.59, "volume_Å3_per_atom": 30.82, "magnetic_order": "ferromagnetic", "kind_of_order_is_decided_in_this_method": false, "net_moment_μB_per_formula_unit": 3.0, "formation_energy_with_spin_orbit_eV_per_atom": -2.288, "band_gap_with_spin_orbit_eV": 1.36, "dimensions_of_bonding": 3, "is_polar": false, "nearest_neighbours_Å": {"Na–Cl": 2.6, "Np–Cl": 2.6, "Cs–Cl": 3.45}, "neighbours": {"Cs1": "12 Cl (6 at 3.77 and 6 at 3.86 Å) [CsCl₁₂ cuboctahedron]", "Cs2": "12 Cl (3 at 3.45, 6 at 3.81 and 3 at 4.14 Å) and 1 Na at 4.09 Å [CsCl₁₂ cuboctahedron]", "Na": "6 Cl (3 at 2.60 and 3 at 2.85 Å) [NaCl₆ octahedron, angles 85 to 93°]", "Np": "6 Cl at 2.60 Å [NpCl₆ octahedron]", "Cl1": "2 Na at 2.60 Å (180° apart) and 4 Cs (2 at 3.45 and 2 at 3.77 Å)", "Cl2": "1 Np at 2.60 Å, 1 Na at 2.85 Å and 4 Cs (2 at 3.81, 1 at 3.86 and 1 at 4.14 Å)"}, "lowest_mixture_of_other_formulas": [{"formula": "Cs2NpCl6", "space_group": "P-3m1", "share_of_atoms": 0.6, "formation_energy_eV_per_atom": -2.399, "structure_is_by_analogy": true}, {"formula": "NaCl", "space_group": "Fm-3m", "share_of_atoms": 0.267, "formation_energy_eV_per_atom": -2.147, "structure_is_from": "the Materials Project"}, {"formula": "CsCl", "space_group": "Pm-3m", "share_of_atoms": 0.133, "formation_energy_eV_per_atom": -2.341, "structure_is_from": "the Materials Project"}], "energy_above_that_mixture_meV_per_atom": 34}, "structure": {"cell": {"a": 7.543, "c": 9.382}, "sites": [["Cs", "1a", 0, 0, 0], ["Cs", "2d", "1/3", "2/3", 0.285], ["Na", "2d", "1/3", "2/3", 0.8486], ["Np", "1b", 0, 0, 0.5], ["Cl", "3e", 0.5, 0, 0], ["Cl", "6i", 0.1636, 0.8364, 0.6579]], "relaxed_in": "r²SCAN+rVV10", "before_relaxation": {"source": "a calculated one from the Alexandria database", "space_group": "P-3m1", "cell": {"a": 7.794, "c": 9.713}, "sites": [["Cs", "1a", 0, 0, 0], ["Cs", "2d", "1/3", "2/3", 0.2738], ["Na", "2d", "1/3", "2/3", 0.8525], ["Np", "1b", 0, 0, 0.5], ["Cl", "3e", 0.5, 0, 0], ["Cl", "6i", 0.1584, 0.8416, 0.6552]]}}, "notes_on_the_results": {"notes": ["The lowest orders that were compared lie within 1 meV per magnetic atom of each other, so in this method the crystal would order only below about 10 K, if at all, unless other pairs of spins couple more strongly.", "Through its 6 Cl, Na shares corners with 3 Na (Na–Cl–Na 180°) and 3 Np. Through its 6 Cl, Np shares corners with 6 Na. That count leaves out Cs.", "The magnetic order is undecided, since the lowest states are too close to rank with confidence.", "The band gap is indirect, from Γ to M. Both edges of the gap belong to the majority spin. The least direct gap within one spin lies at M. r²SCAN puts the filled 5f levels of neptunium too high and the empty ones too low, so the real gap may be much wider than r²SCAN's, as it was by 1.5 to 2 eV in our tests of three dioxides."]}, "run_times": {"relaxation_and_ground_state": ["The learned potential PET-OMat, first guess at the structure, which DFT may not use (15 atoms): 8 s on 4 vCPUs (Intel Xeon).", "r²SCAN+rVV10 single point, 6 runs: from 9 s (15 atoms, 18 k-points, light settings) to 60 s (15 atoms, 18 k-points, spin-polarised) on 4 vCPUs, summing to 2.5 min.", "r²SCAN+rVV10 single point, 6 runs (spin-polarised): from 24 s (15 atoms, 100 k-points) to 3.6 min (60 atoms, 12 k-points, light settings) on 16 vCPUs, summing to 7.7 min.", "r²SCAN+rVV10 relaxation (15 atoms, 18 k-points, spin-polarised, 5 steps): 48 s on 16 vCPUs (Intel Xeon).", "r²SCAN+rVV10 single point with band energies, 3 runs (15 atoms, spin-polarised): from 27 s (144 k-points, bands at 24 k-points) to 49 s (144 k-points, bands at 8 k-points) on 16 vCPUs, summing to 1.8 min.", "r²SCAN+rVV10+SOC single point with band energies (15 atoms, 18 k-points, bands at 12 k-points): 1.9 min on 16 vCPUs (Intel Xeon).", "Together these used 3.4 vCPU-hours."]}}